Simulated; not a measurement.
{"film": "amorphous InGaZnO₄", "defect": "one added H", "method": "Plane-wave PAW DFT in VASP 6.6.1, with the potentials In_d, Ga_d_GW, Zn, O and H, at 450 eV, in a periodic amorphous cell of about 72 metal atoms, made self-consistent at the one k-point (¼, ¼, ¼). Each run begins with a rough one in PBEsol, which in a charged cell gives a BRMIX warning, as it starts from neutral atoms. Every run is a single point at a structure that r²SCAN relaxed in our DFT code, in a cell that a learned potential had quenched. A defect's structure is a minimum from a search about one site. It needn't be the lowest there, nor its charge the stable one. The cell has one defect for about 100 O, and a uniform background cancels any charge. Its O are matched to the perfect film's by the least movement, which also names any vacant site, and a distance from the defect is from the nearest of that site and its H. r²SCAN and LAK are meta-GGAs, and HSE06 is a screened hybrid. A quadrupole coupling, as NMR sees it, is C_Q = eQV_zz/h, where V_zz is the largest principal value in size of the electric field gradient at the nucleus, with the atoms at rest and no spin. η is that tensor's asymmetry, from 0 to 1, and near 1 the sign of C_Q means little. Q is 2.85783 for ²H, −25.58 for ¹⁷O, 772 for ¹¹⁵In, 107 for ⁷¹Ga and 122 for ⁶⁷Zn, in mb (Pyykkö, Mol. Phys. 116, 1328, 2018), the last good to 8%. The cores are frozen, so their polarisation is left out. The atoms described are any H, any hydroxyl's O, the nearest metal to any H on metal and, where electrons are trapped, the nearby metal or pair of metals whose spheres gain most s electrons in r²SCAN. Beside an H, those must also match the metals that hold the electrons in our DFT code. If that leaves no O or no metal, the most changed one is added, which is that within 4 Å whose 1s level the defect moves most, up or down. In, Ga and Zn count as bonded to O within 2.65, 2.35 and 2.5 Å, and to H within 2.45, 2.2 and 2.25, and H to O within 1.3.", "film's_making": "The film is modelled by 8 cubic, periodic and stoichiometric cells of 168 atoms, with no surface and no hydrogen of their own. A learned potential cooled each from a melt, at 10 K/ps from 1,900 to 700 K, at no pressure. r²SCAN relaxed the cells to zero pressure, though a cube keeps a shear stress of about 1 GPa, and aged them: it put a vacancy (neutral, and +2) or a proton at each O, or a hydride beside each metal atom, relaxed, undid that and relaxed again, and kept any form that was over 0.04 eV lower with no O–O or metal–metal bond. A wider search can still find lower ones. A sputtered or ALD film isn't made so, and its structure may differ.", "known_errors": "Against PySCF's r²SCAN with all electrons in 11 small molecules, the gradients at In, Ga and Zn were on average 10 to 12% too small with the usual potentials, and 2 to 4% with semicore ones, which free the next s and p shells. With either they were about 4% too small at O, and 3% too large at H. In four cells of amorphous InGaZnO₄, semicore potentials raised In's by 10%, Ga's by 9% and Zn's by 4%. No value here is corrected for that. In five defects' cells with the usual potentials, a cutoff of 600 eV or four k-points moved an element's in r²SCAN by under 1% on average. No larger cell was tried, and no second code has repeated a film.", "lab_check": "Against seven measured couplings of Zn, Ga and O in crystalline oxides and hydroxides, r²SCAN's median miss was 20%, which misses our bar of 15%, LAK's 20% and HSE06's 18%. r²SCAN's were 20 to 26% too small at three Ga, 43% at the one Zn, and up to 17% too large at three O. With semicore potentials, which we tried afterwards, its median miss was 18%. We found none at In or H, or in a film.", "series": "Quadrupole couplings: added H atoms in amorphous InGaZnO₄", "cell": {"name": "cell 1, site 94", "atoms_with_no_defect": "In24 Ga24 Zn24 O96", "side_Å": 12.93, "film's_density_g/cm³": 5.84}, "charge": "+1", "hydrogen_is": "a hydroxyl", "atoms_within_4_Å_of_the_defect_or_described_below,_by_their_numbers_in_this_cell,_xyz_in_Å": "H 168: 0.00 0.00 0.00; O 76: 0.44 -0.74 0.59; O 167: -0.79 0.91 -0.78; Ga 29: -0.96 -1.77 1.16; In 2: 2.09 0.08 1.65; O 94: 2.03 1.20 -1.37; In 17: 0.42 0.88 -2.62; Ga 38: -0.92 2.69 -0.04; O 115: -2.59 -1.35 0.34; In 12: -2.91 0.60 -0.62; O 82: -0.34 2.60 1.72; O 88: -1.09 -1.12 2.96; O 163: 3.32 -0.97 0.36; In 18: -1.04 1.20 3.11; O 117: 1.02 0.91 3.31; O 128: 2.70 2.05 1.28; Zn 53: 2.65 -2.55 -0.59; O 132: -2.73 2.59 0.01; O 137: 0.02 -0.89 -3.66; O 85: 1.15 -3.36 -1.38; O 106: -0.73 -3.54 1.25; In 13: 2.23 3.09 -0.55; O 127: -0.51 2.80 -2.67; O 119: -3.00 0.93 2.44", "nuclei": [{"nucleus": "²H of atom 168", "is": "a hydroxyl's H", "neighbours_(and_how_many_O_each_metal_has)": "nearest O at 1.042 and 1.43 Å; its O has Ga at 1.84 Å (4 O), In at 2.12 Å (5 O)", "C_Q_MHz": {"r²SCAN": 0.117, "LAK": 0.112, "HSE06": 0.116}, "η": {"r²SCAN": 0.15, "LAK": 0.16, "HSE06": 0.15}}, {"nucleus": "¹⁷O of atom 76", "is": "a hydroxyl's O", "neighbours_(and_how_many_O_each_metal_has)": "Ga at 1.84 Å (4 O), In at 2.12 Å (5 O); H at 1.042 Å", "from_the_defect_Å": 1.04, "in_the_perfect_film": "Ga at 1.79 Å (4 O), In at 2.05 Å (5 O), Zn at 2.09 Å (5 O)", "moved_from_there_Å": 0.6, "in_the_perfect_film_in_r²SCAN": {"C_Q_MHz": 4.95, "η": 0.84}, "C_Q_MHz": {"r²SCAN": 5.64, "LAK": 5.45, "HSE06": 5.81}, "η": {"r²SCAN": 0.09, "LAK": 0.15, "HSE06": 0.08}}, {"nucleus": "⁷¹Ga of atom 29", "is": "the most changed metal within 4 Å", "neighbours": "O at 1.79, 1.84, 1.87 and 1.92 Å; nearest metal Ga at 3.16 Å", "from_the_defect_Å": 2.33, "in_the_perfect_film": "O at 1.79, 1.82, 1.88 and 1.95 Å; nearest metal Ga at 3.21 Å", "moved_from_there_Å": 0.12, "in_the_perfect_film_in_r²SCAN": {"C_Q_MHz": 22.1, "η": 0.87}, "C_Q_MHz": {"r²SCAN": -17.3, "LAK": -17.3, "HSE06": -18.1}, "η": {"r²SCAN": 0.98, "LAK": 0.98, "HSE06": 0.98}}], "other_atoms_within_4_Å": {"columns": "the atom (and its neighbours), its distance from the defect in Å, C_Q in MHz in the perfect film in r²SCAN, the same here in r²SCAN, LAK and HSE06, and η here in r²SCAN", "rows": ["O 167 (In2Ga) 1.43 5.19 3.31 3.13 3.43 0.25", "In 2 (5 O) 2.66 236 -189 -188 -199 0.76", "O 94 (In3) 2.73 4.90 5.17 4.82 5.39 0.20", "In 17 (5 O) 2.79 -173 -136 -134 -144 0.35", "Ga 38 (4 O) 2.85 -15.9 -19.6 -19.6 -20.4 0.22", "O 115 (InGa2) 2.94 5.72 5.78 5.34 6.00 0.09", "In 12 (5 O) 3.04 308 280 277 296 0.76", "O 82 (InGaZn) 3.14 4.30 4.43 4.10 4.64 0.56", "O 88 (In3Ga) 3.34 2.28 2.40 2.35 2.41 0.14", "O 163 (In2GaZn) 3.47 -1.84 -1.90 -1.73 -2.02 0.37", "In 18 (5 O) 3.49 -261 -263 -261 -278 0.61", "O 117 (In2Zn2) 3.58 1.78 1.85 1.67 1.99 0.67", "O 128 (In3Zn) 3.62 -2.24 -1.92 1.80 -2.09 0.97", "Zn 53 (4 O, was 5 O) 3.73 -19.9 -29.6 -29.8 -31.0 0.83", "O 132 (In2Ga) 3.77 5.63 5.72 5.31 5.95 0.39", "O 137 (In2Ga) 3.77 5.92 5.85 5.47 6.01 0.73", "O 85 (InZn2) 3.81 -5.34 4.98 4.45 5.22 0.77", "O 106 (GaZn2) 3.82 4.79 4.78 4.44 4.94 0.63", "In 13 (5 O) 3.85 323 334 330 351 0.57", "O 127 (InGaZn) 3.90 4.64 4.53 4.29 4.70 0.21", "O 119 (In2Ga) 3.98 3.71 3.71 3.51 3.84 0.97"]}, "run_times": ["r²SCAN ground state, with core levels and field gradients, in VASP, 2 runs (168 to 169 atoms): 577 to 634 s each on 16 vCPUs (AMD EPYC).", "LAK ground state, with core levels and field gradients, in VASP (169 atoms): 867 s on 16 vCPUs (Intel Xeon).", "HSE06 ground state, with core levels and field gradients, in VASP (169 atoms): 2,884 s on 16 vCPUs (AMD EPYC)."]}